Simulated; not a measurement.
{"material": "amorphous SiO₂/largely crystalline HfO₂ with an oxide layer of 75% Ce and 25% Eu", "family": "dipole layers between amorphous silica and largely crystalline hafnia", "design": {"dopant": "Eu", "codopant": "Ce", "share": 75}, "added_cations_1e14_per_cm2": {"Ce": 5.44, "Eu": 1.81}, "method": "Learned potentials made this structure. NEP89 quenched the two films, and PET-MAD relaxed them, and then, with every mass set to 25 u, melted the middle of the stack at 5000 K, held it at 3200 K for 4.5 ps, cooled it to 1400 K in 9 ps and then to 100 K, and relaxed it. r²SCAN in VASP at 420 eV (PAW, Γ point, dipole correction) then relaxed it for up to 12 steps, towards 0.12 eV/Å. Atoms tagged 0 stayed where the potentials put them, and those tagged 2 moved as one body. A threshold shift is the vacuum step of a blank, which is the same stack with a layer of HfO₂, less this stack's. The learned potential is poor for open 4f shells, so it melted Y in place of Eu, and only the DFT relaxation tells the two apart. There Eu is trivalent, with its 4f electrons held in the core, so their levels are left out of the gap. Our DFT code has no PAW file of Eu, Gd or Yb with 4f in the core, so VASP calculated these cells. The undoped ones are our DFT code's.", "check_against_measurements": "This method missed its check: for six elements, differences between mean shifts were 0.32 V off, where 0.25 was allowed and predicting no change gives 0.44. That supports a large change's direction, and not its size. The other quantities are unchecked. No measured shift was compared for Ce. No measured shift was compared for Eu.", "limits": "There is no silicon channel, gate metal or fixed charge, and the layer was put at the interface by hand. The potentials have no explicit long-range electrostatics. PET-MAD's energies favour large dipoles more than r²SCAN's do, so it probably exaggerates differences between layers. The slab's free faces can set its gap. The melt's height is fixed by an assumed volume for each oxide, which the added thickness mostly repeats.", "note": "This is one small glass. Its step scatters from glass to glass by 0.6 to 1.2 V, depending on the layer, so only the mean of many is a prediction. A state's shares are of its weight inside VASP's PAW spheres, and another division would give other shares.", "zero_of_the_shifts": "The blank only adds HfO₂ to HfO₂, which should shift nothing, yet its vacuum step lies 0.26 ± 0.05 V from that of the stack with no layer, for an unknown cause. So the zero of these shifts is unsure by about that much, and those from the blank were mostly more negative than the measured ones.", "threshold_shift_of_all_cells_V": {"mean": -0.483, "standard_error": 0.062, "cells": 123, "mean_from_the_stack_with_no_layer": -0.203}, "r2SCAN": {"vacuum_step_hafnia_less_silica_eV": -1.334, "slab_gap_eV": 1.402, "highest_filled_state_shares": {"Si": 0.0, "O": 0.93, "Hf": 0.0, "Ce": 0.07, "Eu": 0.0}, "lowest_empty_state_shares": {"Si": 0.0, "O": 0.01, "Hf": 0.0, "Ce": 0.99, "Eu": 0.0}, "threshold_shift_V": -0.641, "largest_force_left_eV_per_angstrom": 0.139, "dopants": {"Ce": {"effective_coordination_number": 4.15, "oxygen_bond_angstrom": 2.167, "share_of_its_oxygens_on_Si": 0.65, "share_of_its_oxygens_on_Hf": 0.3}, "Eu": {"effective_coordination_number": 5.94, "oxygen_bond_angstrom": 2.365, "share_of_its_oxygens_on_Si": 0.25, "share_of_its_oxygens_on_Hf": 0.58}}, "Si_O_Si_bridges": 38, "oxygens_on_one_Si": 21, "O_O_bonds": 0}, "structure_from_the_learned_potentials": {"cell_angstrom": [10.5, 10.5, 30.0], "elements": "Si Si O O O Si O Si Si O O Si O O Si O O O O O O Si O O Si Si Si Si O O O Si O O O O Si O Si O O O O O Si O O O Si O O Si O Si O O Si O O O Si O Si O O O O O Si O Si O O O O Hf O Hf O Hf O O Hf O Hf Hf O O Hf O O O Hf O Hf O Hf O O O Hf O Hf O Hf Hf O Hf O O O O O O O O O O O O Hf O O O O Hf Hf O O Hf O O O Hf Hf Hf O Hf O O Hf O O O Ce Eu O O Ce O Ce O O O O O O O O Ce Ce O Eu O Ce O O", "tags": "01101100010001111011011010111101100111011111110010010011101000001100010021211111222212222112121221111122111221211121212122121212122221222111221111111111111111111111111", "positions_angstrom": [[5.265, 9.789, 6.47], [7.54, 5.745, 9.55], [7.158, 4.105, 19.015], [4.364, 3.748, 6.875], [8.661, 5.3, 10.637], [6.346, 6.658, 12.137], [2.082, 4.79, 7.526], [4.171, 7.804, 8.484], [0.012, 1.104, 7.197], [3.576, 9.631, 12.043], [4.382, 6.175, 8.203], [0.307, 8.926, 6.206], [2.952, 1.602, 7.68], [0.805, 3.116, 14.06], [0.061, 8.015, 11.047], [6.662, 3.232, 13.971], [8.031, 8.215, 15.452], [5.263, 8.869, 7.848], [0.345, 4.238, 11.667], [1.29, 9.039, 10.898], [6.665, 4.502, 8.996], [4.73, 8.859, 11.209], [1.792, 2.928, 9.41], [0.81, 10.486, 6.309], [2.176, 10.304, 15.467], [8.231, 9.89, 6.443], [4.18, 0.035, 17.009], [0.764, 6.482, 16.363], [5.683, 5.348, 12.828], [1.46, 0.768, 12.413], [0.596, 0.721, 8.695], [7.068, 2.5, 12.546], [1.96, 5.3, 13.433], [3.448, 6.298, 5.834], [4.139, 8.991, 5.544], [10.27, 7.797, 12.598], [2.207, 10.272, 11.432], [7.759, 1.917, 9.544], [2.056, 1.378, 9.013], [9.709, 5.22, 13.882], [9.294, 8.441, 10.029], [0.731, 0.482, 15.522], [5.991, 9.616, 10.627], [7.622, 7.161, 12.93], [10.258, 5.12, 10.467], [8.681, 2.446, 12.356], [1.498, 8.148, 5.415], [10.365, 4.466, 9.002], [0.528, 4.527, 13.259], [6.758, 9.815, 5.784], [2.825, 8.132, 7.625], [6.556, 2.991, 9.657], [8.307, 6.558, 8.295], [2.994, 7.885, 6.018], [3.96, 8.056, 10.029], [2.804, 0.527, 10.118], [5.817, 4.632, 14.286], [8.932, 0.849, 6.834], [0.503, 6.568, 10.426], [9.318, 9.075, 5.516], [3.603, 5.219, 7.095], [0.397, 2.699, 7.087], [4.455, 2.186, 7.482], [5.073, 0.924, 6.645], [6.311, 3.204, 11.266], [5.108, 7.729, 12.323], [5.297, 2.321, 8.881], [10.45, 8.149, 7.624], [1.056, 3.74, 8.196], [6.545, 6.617, 10.507], [9.045, 8.014, 8.454], [8.076, 9.159, 7.876], [2.149, 5.684, 24.525], [4.19, 9.887, 18.698], [9.145, 5.684, 24.522], [9.232, 7.136, 14.166], [5.887, 6.821, 20.438], [4.047, 5.691, 20.405], [1.614, 2.537, 17.315], [7.683, 0.395, 19.89], [9.138, 2.874, 24.581], [2.144, 0.433, 24.531], [0.396, 1.725, 24.159], [0.4, 0.472, 22.576], [6.136, 7.728, 15.8], [9.152, 9.562, 23.062], [9.15, 0.435, 24.533], [0.395, 3.198, 22.773], [3.897, 6.973, 24.158], [9.295, 1.491, 19.522], [0.657, 7.665, 19.924], [5.647, 8.123, 24.585], [7.395, 5.394, 20.489], [5.642, 0.433, 24.518], [2.015, 3.453, 19.073], [7.405, 0.466, 22.575], [2.148, 4.311, 23.054], [9.156, 4.542, 21.039], [2.168, 4.881, 20.832], [3.599, 7.426, 19.412], [4.16, 0.545, 20.477], [5.619, 9.625, 20.883], [9.142, 4.309, 23.056], [7.383, 5.72, 22.576], [0.172, 5.774, 20.381], [2.102, 8.71, 18.863], [8.756, 6.458, 19.422], [5.64, 4.313, 23.058], [2.149, 2.875, 24.582], [6.677, 5.644, 15.25], [2.147, 8.126, 24.584], [1.171, 7.578, 17.472], [0.748, 7.258, 14.935], [6.02, 1.555, 20.038], [7.402, 8.444, 22.773], [1.193, 2.211, 20.311], [5.642, 5.681, 24.536], [9.152, 9.834, 20.959], [3.885, 0.464, 22.57], [5.403, 9.645, 16.334], [5.648, 9.555, 23.055], [5.64, 2.874, 24.582], [2.265, 9.959, 20.67], [3.898, 8.44, 22.765], [4.339, 7.217, 14.99], [3.892, 1.724, 24.152], [5.411, 3.02, 18.702], [3.894, 3.188, 22.757], [4.9, 1.451, 17.41], [7.396, 6.973, 24.16], [0.4, 8.444, 22.763], [0.402, 5.721, 22.571], [7.39, 3.194, 22.763], [0.303, 0.489, 20.438], [0.4, 6.977, 24.154], [2.149, 9.561, 23.056], [3.901, 5.717, 22.574], [5.638, 8.316, 19.182], [9.632, 6.383, 16.613], [7.482, 9.11, 18.939], [7.393, 1.727, 24.154], [9.152, 8.123, 24.585], [0.393, 10.022, 18.581], [6.312, 3.338, 16.818], [7.832, 0.152, 10.823], [9.447, 8.14, 18.307], [1.733, 5.203, 16.286], [7.728, 0.846, 17.701], [2.792, 7.293, 13.712], [3.933, 4.522, 18.734], [10.108, 1.182, 13.465], [4.378, 4.15, 14.845], [9.121, 3.285, 16.614], [3.648, 2.191, 19.573], [6.669, 0.939, 12.609], [5.538, 4.362, 20.937], [6.164, 7.102, 17.63], [8.716, 1.031, 15.191], [3.429, 0.877, 15.558], [8.009, 4.796, 17.076], [6.818, 1.371, 15.924], [9.326, 10.227, 12.111], [9.98, 1.402, 17.236], [2.68, 9.667, 16.948], [2.529, 3.371, 15.505], [0.508, 4.749, 18.793], [2.335, 9.249, 14.298]]}, "structure_after_r2SCAN": {"cell_angstrom": [10.5, 10.5, 30.0], "elements": "Si Si O O O Si O Si Si O O Si O O Si O O O O O O Si O O Si Si Si Si O O O Si O O O O Si O Si O O O O O Si O O O Si O O Si O Si O O Si O O O Si O Si O O O O O Si O Si O O O O Hf O Hf O Hf O O Hf O Hf Hf O O Hf O O O Hf O Hf O Hf O O O Hf O Hf O Hf Hf O Hf O O O O O O O O O O O O Hf O O O O Hf Hf O O Hf O O O Hf Hf Hf O Hf O O Hf O O O Ce Eu O O Ce O Ce O O O O O O O O Ce Ce O Eu O Ce O O", "tags": "01101100010001111011011010111101100111011111110010010011101000001100010021211111222212222112121221111122111221211121212122121212122221222111221111111111111111111111111", "positions_angstrom": [[5.265, 9.789, 6.47], [7.516, 5.764, 9.538], [7.398, 4.252, 19.103], [4.364, 3.748, 6.875], [8.653, 5.354, 10.622], [6.326, 6.714, 12.101], [2.082, 4.79, 7.526], [4.171, 7.804, 8.484], [0.012, 1.104, 7.197], [3.379, 9.506, 12.103], [4.382, 6.175, 8.203], [0.307, 8.926, 6.206], [2.952, 1.602, 7.68], [0.832, 3.318, 14.07], [0.095, 8.064, 10.948], [6.598, 3.302, 14.059], [8.015, 8.176, 15.356], [5.263, 8.869, 7.848], [0.32, 4.369, 11.694], [1.195, 9.198, 10.708], [6.665, 4.502, 8.996], [4.622, 8.861, 11.252], [1.788, 2.928, 9.408], [0.81, 10.486, 6.309], [2.393, 10.582, 15.681], [8.231, 9.89, 6.443], [4.408, 0.108, 17.232], [0.761, 6.63, 16.535], [5.738, 5.408, 12.852], [1.407, 0.79, 12.451], [0.596, 0.721, 8.695], [7.068, 2.6, 12.626], [1.855, 5.619, 13.389], [3.448, 6.298, 5.834], [4.139, 8.991, 5.544], [10.441, 7.884, 12.53], [2.126, 10.32, 11.424], [7.729, 1.895, 9.662], [2.056, 1.378, 9.013], [9.663, 5.392, 13.913], [9.249, 8.459, 10.039], [1.103, 1.049, 15.685], [5.849, 9.72, 10.746], [7.661, 7.273, 12.76], [10.25, 5.176, 10.435], [8.694, 2.606, 12.602], [1.498, 8.148, 5.415], [10.365, 4.466, 9.002], [0.502, 4.711, 13.275], [6.758, 9.815, 5.784], [2.825, 8.132, 7.625], [6.538, 3.0, 9.696], [8.307, 6.558, 8.295], [2.994, 7.885, 6.018], [3.925, 8.064, 10.028], [2.822, 0.599, 10.174], [5.763, 4.713, 14.321], [8.932, 0.849, 6.834], [0.506, 6.622, 10.317], [9.318, 9.075, 5.516], [3.603, 5.219, 7.095], [0.397, 2.699, 7.087], [4.455, 2.186, 7.482], [5.073, 0.924, 6.645], [6.33, 3.27, 11.311], [5.07, 7.747, 12.351], [5.297, 2.321, 8.881], [10.45, 8.149, 7.624], [1.056, 3.74, 8.196], [6.488, 6.636, 10.467], [9.045, 8.014, 8.454], [8.076, 9.159, 7.876], [2.442, 5.591, 24.743], [4.438, 9.85, 18.902], [9.438, 5.591, 24.74], [9.244, 7.318, 14.002], [6.191, 6.767, 20.593], [4.357, 5.678, 20.647], [1.919, 2.724, 17.553], [7.874, 0.327, 20.353], [9.431, 2.781, 24.799], [2.436, 0.34, 24.749], [0.689, 1.632, 24.377], [0.692, 0.379, 22.794], [6.185, 7.798, 15.921], [9.444, 9.47, 23.28], [9.442, 0.342, 24.751], [0.688, 3.105, 22.991], [4.19, 6.88, 24.376], [9.466, 1.387, 19.877], [1.056, 7.588, 20.11], [5.939, 8.03, 24.803], [7.707, 5.329, 20.73], [5.935, 0.34, 24.736], [2.334, 3.468, 19.38], [7.697, 0.373, 22.793], [2.44, 4.218, 23.272], [9.439, 4.414, 21.254], [2.488, 4.804, 21.096], [3.896, 7.404, 19.639], [4.41, 0.494, 20.701], [5.894, 9.582, 21.11], [9.435, 4.216, 23.274], [7.676, 5.627, 22.794], [0.442, 5.74, 20.654], [2.382, 8.679, 19.035], [9.085, 6.595, 20.052], [5.932, 4.22, 23.276], [2.442, 2.782, 24.8], [6.591, 5.72, 15.319], [2.44, 8.033, 24.802], [1.48, 7.66, 17.562], [0.548, 7.421, 15.117], [6.267, 1.542, 20.348], [7.694, 8.351, 22.991], [1.419, 2.142, 20.439], [5.935, 5.588, 24.754], [9.449, 9.679, 21.184], [4.178, 0.371, 22.788], [5.614, 9.711, 16.541], [5.94, 9.462, 23.272], [5.932, 2.781, 24.8], [2.545, 9.917, 20.899], [4.191, 8.347, 22.983], [4.369, 7.456, 15.125], [4.184, 1.631, 24.37], [5.694, 3.015, 19.0], [4.187, 3.095, 22.975], [5.091, 1.495, 17.728], [7.689, 6.88, 24.378], [0.692, 8.351, 22.981], [0.694, 5.628, 22.789], [7.682, 3.101, 22.981], [0.572, 0.432, 20.682], [0.692, 6.884, 24.372], [2.441, 9.468, 23.274], [4.194, 5.624, 22.792], [5.878, 8.28, 19.379], [9.742, 6.466, 17.15], [7.673, 9.213, 19.169], [7.685, 1.634, 24.372], [9.445, 8.03, 24.803], [0.691, 10.02, 18.851], [6.376, 3.431, 16.995], [7.782, 0.123, 10.97], [9.693, 8.211, 18.75], [1.666, 5.32, 16.243], [7.835, 1.109, 17.975], [2.726, 7.498, 13.92], [4.235, 4.516, 19.004], [10.144, 1.307, 13.633], [4.299, 4.298, 14.855], [9.202, 3.378, 16.673], [3.936, 2.204, 19.913], [6.677, 1.033, 12.671], [5.843, 4.311, 21.159], [6.411, 7.172, 17.755], [8.922, 0.961, 15.465], [3.782, 0.964, 15.697], [8.01, 4.924, 17.063], [6.993, 1.464, 16.167], [9.239, 10.299, 12.37], [10.136, 1.584, 17.547], [2.836, 9.931, 17.185], [2.486, 3.429, 15.629], [0.82, 4.742, 19.077], [2.234, 9.446, 14.587]]}, "run_times": ["melt and quench of 2 cells with the learned potential PET-MAD, 64 runs (167 atoms): 2,068 to 5,262 s each on 4 vCPUs (AMD EPYC, Intel Xeon).", "r²SCAN relaxation in VASP, 128 runs (167 atoms): 1,281 to 13,931 s each on 16 vCPUs (AMD EPYC, Intel Xeon).", "HSE06 single point in VASP, 4 runs (167 atoms): 1,666 to 3,541 s each on 16 vCPUs (AMD EPYC, Intel Xeon)."]}